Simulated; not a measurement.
{"formula": "Zr3Al2", "space_group": "P4/mbm", "property": "electric field gradients and quadrupole couplings", "method": {"name": "r²SCAN", "program": "dft", "known_error": "In our tests on 74 crystals, 83 quadrupole couplings of various elements lay typically 10% from the measured ones, and within 25% four times in five, though small ones can be far off."}, "notes": ["The gradients are for atoms at rest. Vzz is the tensor's principal value of largest size. A coupling is the size of eQVzz/h, for the isotope's tabulated quadrupole moment Q (Stone, IAEA, INDC(NDS)-0833, 2021). A site's number counts its element's sites in the structure's order."], "caution": "Some of these results are doubtful; see the notes after them.", "values": {"sites": {"Zr1": {"Vzz_1e21_V_per_m2": 5.21, "asymmetry": 0.0, "isotope": "91Zr", "quadrupole_coupling_size_MHz": 22.2, "highest_NQR_line_MHz": 6.65}, "Zr2": {"Vzz_1e21_V_per_m2": -8.46, "asymmetry": 0.4, "isotope": "91Zr", "quadrupole_coupling_size_MHz": 36.0, "highest_NQR_line_MHz": 10.5}, "Al": {"Vzz_1e21_V_per_m2": 2.05, "asymmetry": 0.15, "Vzz_axis": "along c", "isotope": "27Al", "quadrupole_coupling_size_MHz": 7.26, "highest_NQR_line_MHz": 2.17}}}, "structure": {"cell": {"a": 7.675, "c": 3.485}, "sites": [["Zr", "2a", 0, 0, 0], ["Zr", "4h", 0.1772, 0.6772, 0.5], ["Al", "4g", 0.3798, 0.8798, 0]], "relaxed_in": "r²SCAN", "starting_structure": "a calculated one from the Alexandria database"}, "ground_state": {"method": "r²SCAN", "program": "dft", "energy_above_hull_meV_per_atom": 42, "magnetic_order": "none"}, "notes_on_the_results": {"notes": ["By Löwdin's projections, Al's p orbital along the axis of Vzz holds 0.77 electrons, and the two across it 0.88 each on average. These counts move charge from anions to cations, so they compare only between sites with like neighbours, and to about 0.03 electron. In our tests an imbalance of under 0.2 electron followed the gradient poorly.", "At Zr1 and Zr2, a coarser mesh of k-points may change the gradient by up to a quarter, or by 0.04 × 10²¹ V/m² where it is small."]}, "run_times": {"this_property": ["r²SCAN single point with electric field gradients (10 atoms, 1,944 k-points): 6 s on 16 vCPUs (AMD EPYC).", "r²SCAN single point with electric field gradients (10 atoms, 882 k-points): 33 s on 4 vCPUs (Intel Xeon).", "r²SCAN single point (10 atoms, 448 k-points): 38 s on 4 vCPUs (Intel Xeon).", "Together these used 6.3 vCPU-minutes."]}}